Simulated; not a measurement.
{"formula": "V4InSnC2", "space_group": "P-6m2", "property": "Bader charges", "method": {"name": "r²SCAN, with Bader's analysis of the density", "program": "our DFT code", "known_error": "In our tests on over 100 crystals, our DFT code's and VASP's mean charges of an element differed by 0.01 e in the median, and by about 0.3 e at most, in perchlorates, where our DFT code's match a calculation with all the electrons."}, "notes": ["A Bader charge is not an oxidation state: in a salt it's usually smaller, and in an alloy it also counts how the atoms share the space.", "Our own script averages the atoms' charges, and gives any maximum of the density on a bond between two like atoms of a non-metal or metalloid to those atoms.", "Electrons between the atoms, as in an electride, count as an atom's unless the density has a maximum there.", "The values leave out spin–orbit coupling.", "The remaining notes are on the crystal's structure and ground state.", "r²SCAN puts grey tin, the reference for Sn, about 0.1 eV per atom too far below white tin, the metal (against the real difference in Mehl et al., arXiv:2010.07168). So a metal's formation energy can be about 0.1 eV too high for each Sn atom, as our fit to measured intermetallics also finds, with a wide scatter. That changes its energy above the hull only where elemental Sn is a competing phase."], "caution": "The crystal's structure or ground state is in some doubt; see the notes after the results.", "structure": {"cell": {"a": 3.047, "c": 13.273}, "sites": [["V", "2g", 0, 0, 0.3307], ["V", "2h", "1/3", "2/3", 0.1748], ["In", "1a", 0, 0, 0], ["Sn", "1d", "1/3", "2/3", 0.5], ["C", "2i", "2/3", "1/3", 0.2517]], "relaxed_in": "r²SCAN", "starting_structure": "a calculated one from the Open Quantum Materials Database"}, "values": {"mean_charges_e": {"V": 1.21, "In": -0.53, "Sn": -0.61, "C": -1.85}, "mean_basin_volumes_Å3": {"V": 9.9, "In": 22.2, "Sn": 22.3, "C": 11.4}}, "ground_state": {"method": "r²SCAN", "program": "our DFT code", "energy_above_hull_meV_per_atom": 31, "magnetic_order": "antiferromagnetic", "kind_of_order_is_decided_in_this_method": false}, "notes_on_the_results": {"notes": ["The remaining notes are on the crystal's structure and ground state.", "The magnetic order is undecided, since the lowest states are too close to rank with confidence. DFT often gives a metal weak moments that the real one lacks, so this one's may not be real."]}, "run_times": {"this_property": ["Our DFT code, r²SCAN single point with Bader charges (16 atoms, 512 k-points, spin-polarised): 95 s on 16 vCPUs (AMD EPYC)."]}}